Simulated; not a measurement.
{"formula": "BiIrO4", "space_group": "C2/c", "property": "effective masses", "method": {"name": "HSE06 without spin–orbit coupling or phonons, as the bare bands' conductivity masses, averaged over each edge's carriers at 300 K", "program": "dft"}, "notes": ["Holes at 300 K, from the DFT code's levels in HSE06, without spin–orbit coupling, which isn't set up here for magnets. The sums are on a k-mesh of 3,200 points, which is filled where there are carriers. HSE06's levels were found at 1,159 distinct points, and give a gap of 0.41 eV.", "Spin–orbit coupling on its heavy atoms can change the masses markedly.", "The remaining notes are on the crystal's structure and ground state.", "Without a U, r²SCAN can turn an insulating oxide or halide with moments into a metal.", "The magnetic orders were compared without spin–orbit coupling, which is strong on Ir, and can change which is lowest.", "r²SCAN can give a metal moments that are too large, or that the real one lacks, and can choose the wrong order."], "caution": "Some of these results are doubtful; see the notes after them.", "structure": {"cell": {"a": 11.893, "b": 4.845, "c": 5.355, "beta": 106.6}, "sites": [["Bi", "4e", 0, 0.2502, 0.25], ["Ir", "4c", 0.25, 0.25, 0], ["O", "8f", 0.0963, 0.4066, 0.9657], ["O", "8f", 0.1874, 0.05, 0.6735]], "relaxed_in": "r²SCAN", "starting_structure": "a calculated one from the Open Quantum Materials Database"}, "values": {"electron_mass_mₑ": 1.5, "electron_mass_in_the_lightest_direction_mₑ": 0.78, "electron_mass_in_the_heaviest_direction_mₑ": 7.1, "electron_density_of_states_mass_mₑ": 2.6, "effective_density_of_conduction_states_at_300_K_per_cm3": 1.1e+20, "hole_mass_mₑ": 0.97, "hole_mass_in_the_lightest_direction_mₑ": 0.63, "hole_mass_in_the_heaviest_direction_mₑ": 2.3, "hole_density_of_states_mass_mₑ": 1.6, "effective_density_of_valence_states_at_300_K_per_cm3": 5.1e+19}, "ground_state": {"method": "r²SCAN", "program": "dft", "energy_above_hull_meV_per_atom": 7, "magnetic_order": "antiferromagnetic"}, "notes_on_the_results": {"notes": ["Electrons at 300 K, from the DFT code's levels in HSE06, without spin–orbit coupling, which isn't set up here for magnets. The sums are on a k-mesh of 1,728 points, which is filled where there are carriers. HSE06's levels were found at 261 distinct points, and give a gap of 0.41 eV.", "Over all their valleys, the conductivity mass is 0.78 mₑ along b, 1.71 at 8° from c and 7.13 at 8° from the normal to the bc plane, with a harmonic mean of 1.49. The density-of-states mass is 2.62 mₑ, and so the complexity factor is 2.3, which is that mass over the conductivity mass's harmonic mean in all three directions, both unrounded, to the power 3/2. Among the calculated states within 0.1 eV of the edge, the next band of its spin lies at least 0.41 eV higher at the same wavevector.", "The magnetic cell is twice as large as the crystal's primitive cell. That folds the bands, so the next band can be the same one, brought from another wavevector.", "In these bands the largest site moment is 0.78 μB, against r²SCAN's 0.53 μB. The masses are averaged over any magnetic domains, with the moments held in their order, which a real crystal may have lost at 300 K.", "The least direct gap is only 0.42 eV. Light masses often go nearly as that gap, and then share HSE06's error in it. Their mean at 300 K can be well above the mass at the edge itself.", "Over all their valleys, the conductivity mass is 0.63 mₑ at 18° from a, 0.92 along b and 2.33 at 18° from the normal to the ab plane, with a harmonic mean of 0.97. The density-of-states mass is 1.61 mₑ, and so the complexity factor is 2.1, which is that mass over the conductivity mass's harmonic mean in all three directions, both unrounded, to the power 3/2. Among the calculated states within 0.1 eV of the edge and the valleys within 0.2 eV, the next band of its spin lies at least 0.29 eV lower at the same wavevector.", "HSE06 can misplace one valley against another by 0.1 eV. The assured values, the least that are left with any one moved that far, though none beyond 0.2 eV is moved towards the edge, are 1.57 mₑ for the density-of-states mass and 2.1 for the complexity factor. With such a move either way, of the farther valleys too, or with none, the conductivity mass is estimated at 0.62 to 0.87 mₑ in whichever direction is then lightest, and 2.33 to 2.36 in the heaviest.", "HSE06 can hold up moments and open a false gap in a compound of a 4d or 5d metal that is really a metal, as many ruthenates and molybdates are.", "The remaining notes are on the crystal's structure and ground state.", "Spin–orbit coupling takes the ground state's density of states at the Fermi level from 0.28 to 0.41 per eV per atom."], "on_the_method": {"known_error": "We have no test on magnets or on so narrow a gap, and in our tests on 15 crystals without moments and with gaps over 1 eV, HSE06's electron masses were typically 10% from the measured ones, while holes' are less sure."}}, "run_times": {"this_property": ["HSE06 single point with band energies, 190 runs (24 atoms, 60 k-points, spin-polarised): from 12 min (bands at 2 k-points) to 36 min (bands at 8 k-points) on 16 vCPUs, summing to 58 h.", "HSE06 single point with band energies (24 atoms, 60 k-points, bands at 9 k-points, spin-polarised): 11 min on 32 vCPUs (AMD EPYC).", "PBEsol+U single point, 5 runs (24 atoms, 12 k-points, spin-polarised): 16 to 31 s each on 4 vCPUs (AMD EPYC), summing to 1.8 min.", "PBEsol+U search for the lowest filling of the orbitals (24 atoms, 12 k-points, spin-polarised, light settings): 77 s on 4 vCPUs (AMD EPYC).", "Together these used 941 vCPU-hours."]}}